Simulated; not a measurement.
{"formula": "Rb6CaBr8", "space_group": "R-3", "property": "relaxed structure and formation energy", "method": {"name": "r²SCAN+rVV10", "program": "dft"}, "notes": ["A learned potential took the relaxation's first steps, and DFT finished it. No distortion of lower symmetry was looked for, except any that an order of spins or orbitals brings, so the crystal may be unstable against one.", "The hull is built from a list of measured and predicted phases of these elements, in the same method. Most of those were relaxed by a learned potential and then loosely by DFT, which in a few left the potential's cell as it was.", "A label such as Br1 counts that element's sites, in the structure's order.", "The formation energy is relative to bcc Rb, fcc Ca and solid Br₂.", "Our list of phases has no other structure of this formula, so none was compared.", "The gap of a halide in r²SCAN+rVV10 is typically 25 to 35% too narrow, by our tests."], "structure": {"cell": {"a": 9.901, "c": 19.779}, "sites": [["Rb", "18f", 0.0172, 0.4071, 0.9193], ["Ca", "3a", 0, 0, 0], ["Br", "6c", 0, 0, 0.3436], ["Br", "18f", 0.0084, 0.2458, 0.0832]], "relaxed_in": "r²SCAN+rVV10", "before_relaxation": {"source": "a calculated one from the Alexandria database", "space_group": "R-3", "cell": {"a": 10.153, "c": 20.313}, "sites": [["Rb", "18f", 0.0204, 0.4055, 0.9193], ["Ca", "3a", 0, 0, 0], ["Br", "6c", 0, 0, 0.343], ["Br", "18f", 0.0112, 0.2433, 0.0829]]}}, "values": {"formation_energy_eV_per_atom": -2.044, "energy_above_hull_meV_per_atom": 26, "cohesive_energy_eV_per_atom": 3.31, "band_gap_eV": 4.72, "gap_is_direct": true, "least_direct_gap_eV": 4.72, "density_g_per_cm3": 3.54, "volume_Å3_per_atom": 37.31, "magnetic_order": "none", "dimensions_of_bonding": 3, "is_polar": false, "nearest_neighbours_Å": {"Ca–Br": 2.91, "Rb–Br": 3.41}, "neighbours": {"Rb": "7 Br at 3.41 to 3.60 Å", "Ca": "6 Br at 2.91 Å [CaBr₆ octahedron]", "Br1": "6 Rb (3 at 3.41 and 3 at 3.46 Å)", "Br2": "1 Ca at 2.91 Å and 5 Rb at 3.41 to 3.60 Å"}, "shortest_distances_of_other_pairs_Å": {"Rb–Rb": 3.78}, "lowest_mixture_of_other_formulas": [{"formula": "Rb4CaBr6", "space_group": "R-3c", "share_of_atoms": 0.733, "formation_energy_eV_per_atom": -2.101, "structure_is_from": "Alexandria"}, {"formula": "RbBr", "space_group": "Pm-3m", "share_of_atoms": 0.267, "formation_energy_eV_per_atom": -1.985, "structure_is_from": "the Materials Project"}], "energy_above_that_mixture_meV_per_atom": 26}, "notes_on_the_results": {"notes": ["The RbBr in the mixture lies 3 meV per atom below its usual form, which is in space group Fm-3m (COD 9009737).", "The relaxed crystal is itself among the listed phases, one from Alexandria.", "No moments survive from a start with parallel spins.", "The band gap is direct, at Γ. The valence bands are as high at a point near k = (0.27, −0.2, 0.47), to within 0.01 eV. Here k is in the reciprocal axes of the conventional cell."], "on_the_method": {"known_error": "On compounds with a large volume per atom in our tests, it missed measured formation enthalpies by 0.06 eV per atom and volumes by 1.7% on average. Its competing phases and elements may have used any of our builds. Put on one zero, their energies agreed within 0.13 meV per atom in nine of ten, but about one magnetic run in fifty ended in another state."}}, "run_times": {"relaxation_and_ground_state": ["The learned potential PET-MAD, first guess at the structure, which DFT may not use (15 atoms): 12 s on 4 vCPUs (AMD EPYC).", "r²SCAN+rVV10 single point (15 atoms, 3×3×3 k-mesh, spin-polarised): 6 s on 16 vCPUs (AMD EPYC).", "r²SCAN+rVV10 relaxation, 2 runs (15 atoms): 6 s (3×3×3 k-mesh, 5 steps) and 7 s (80 k-points, 2 steps) on 16 vCPUs (AMD EPYC).", "r²SCAN+rVV10 single point with band energies, 2 runs (15 atoms, 3×3×3 k-mesh): 5 s (bands at 18 k-points) and 7 s (bands at 44 k-points) on 16 vCPUs (AMD EPYC).", "Together these used 9.1 vCPU-minutes."]}}